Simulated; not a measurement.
{"formula": "ZnF2", "space_group": "P4_2/mnm", "property": "relaxed structure and ground state", "method": {"name": "AM05", "program": "VASP 6.6.1", "in_general": "The crystal is relaxed with density functional theory in VASP, a plane-wave PAW code, using AM05, a GGA functional, with spin. DFT starts from a learned potential's guess (PET-MAD or PET-OMat) where that lies near the starting structure, and from the starting structure too where the guess goes far. A few collinear magnetic orders are tried wherever a moment survives, and the relaxation keeps the starting symmetry unless such an order lowers it. All this is at 0 K, for perfectly ordered crystals, without zero-point energy, spin–orbit coupling, a Hubbard U or long-range dispersion forces. VASP gives the energies, forces and stresses, and our own optimiser moves the atoms and the cell, with the stress corrected for the finite cutoff."}, "structure": {"cell": {"a": 4.743, "c": 3.134}, "sites": [["Zn", "2a", 0, 0, 0], ["F", "4f", 0.3042, 0.3042, 0]], "relaxed_in": "AM05", "starting_structure": "a measured one from the Crystallography Open Database", "before_relaxation": {"space_group": "P4_2/mnm", "cell": {"a": 4.704, "c": 3.134}, "sites": [["Zn", "2a", 0, 0, 0], ["F", "4f", 0.3035, 0.3035, 0]]}}, "values": {"volume_Å3_per_atom": 11.75, "density_g_per_cm3": 4.87, "band_gap_eV": 3.57, "least_direct_gap_eV": 3.57, "magnetic_order": "none"}, "measured": ["Measured at 293 K: a = 4.704 Å and c = 3.134 Å (O'Toole and Streltsov, Acta Crystallographica B, 2001; COD 2103615). The relaxed volume is 1.7% larger. In the measured cell, the relaxed fractional coordinates put every atom within 0.01 Å of its measured place."], "notes_on_the_results": {"notes": ["Relaxed ZnF₂: space group P4_2/mnm, 6 atoms in the primitive cell, 11.75 Å³ per atom, 4.87 g/cm³", "Neighbours: Zn has 6 F at 2.04 Å [ZnF₆ octahedron, angles 80 to 100°]. F has 3 Zn at 2.04 Å. The shortest Zn–Zn distance is 3.13 Å.", "Elemental F couldn't be calculated in AM05, so there is no formation energy.", "Magnetism: no moments survive from a start with parallel spins.", "Band gap (AM05): 3.57 eV, direct, at Γ."]}, "run_times": {"this_calculation": ["VASP, AM05 single point, 2 runs (6 atoms): 12 s (72 k-points, spin-polarised, light settings) and 13 s (300 k-points) on 16 vCPUs.", "The learned potential PET-OMat, finite-difference Hessian to precondition DFT's relaxation (6 atoms): 12 s on 4 vCPUs (AMD EPYC).", "VASP, AM05 relaxation (6 atoms, 72 k-points, 3 steps): 28 s on 16 vCPUs (AMD EPYC).", "VASP, AM05 single point with band energies (6 atoms, 128 k-points, bands at 110 k-points): 22 s on 16 vCPUs (AMD EPYC).", "Together these used 21 vCPU-minutes."]}}